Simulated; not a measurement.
{"formula": "BiMnS2Br", "space_group": "C2/m", "property": "electric field gradients and quadrupole couplings", "method": {"name": "r²SCAN", "program": "dft", "known_error": "In our tests on 74 crystals, none a known magnet or with a U, 83 quadrupole couplings lay typically 10% from the measured ones, but small ones can be far off, and in four salts with nearly degenerate d orbitals Fe's Mössbauer splittings were mostly 1.6 to 3 times too large."}, "notes": ["The gradients are for atoms at rest. Vzz is the tensor's principal value of largest size. A coupling is the size of eQVzz/h, for the isotope's tabulated quadrupole moment Q (Stone, IAEA, INDC(NDS)-0833, 2021, and for Bi arXiv:2503.19488). A site's number counts its element's sites in the structure's order. The gradients are calculated with harder PAW data than usual, which can change the gradients at elements other than Bi by about a tenth.", "Spin–orbit coupling is left out, which can move the gradients at and beside Bi. In our tests it moved some heavy elements' by next to nothing, and Bi's in Bi₂Se₃ by over half.", "The gradients are those of the magnetic state, whose order, uneven filling of the orbitals or slight distortion can give a site a gradient or an asymmetry that the structure's symmetry forbids. Where it makes a site's atoms differ, the largest is given. An NQR line leaves out the hyperfine field of that order, which would split it.", "The remaining notes are on the crystal's structure and ground state.", "Without spin–orbit coupling, the gap in r²SCAN of a compound of Pb, Bi or Po can be far wider than the real one, as it is in PbTe and Bi₂Te₃.", "With spin–orbit coupling a gap in r²SCAN is usually too narrow, so it needn't be nearer the real one than the gap without.", "r²SCAN can choose the wrong magnetic order, or give one to a crystal that really has none."], "structure": {"cell": {"a": 12.711, "b": 3.938, "c": 9.492, "beta": 91.71}, "sites": [["Bi", "4i", 0.287, 0, 0.1975], ["Mn", "2a", 0, 0, 0], ["Mn", "2c", 0, 0, 0.5], ["S", "4i", 0.0709, 0, 0.7552], ["S", "4i", 0.3629, 0, 0.9462], ["Br", "4i", 0.3652, 0, 0.5633]], "relaxed_in": "r²SCAN", "starting_structure": "a calculated one from the Materials Project"}, "values": {"sites": {"Bi": {"Vzz_1e21_V_per_m2": -31.0, "asymmetry": 0.22, "Vzz_axis": "at 21° to its shortest bond (to S)", "isotope": "209Bi", "quadrupole_coupling_size_MHz": 316, "highest_NQR_line_MHz": 52.5}, "Mn1": {"Vzz_1e21_V_per_m2": -3.43, "asymmetry": 0.31, "isotope": "55Mn", "quadrupole_coupling_size_MHz": 27.4, "highest_NQR_line_MHz": 8.07}, "Mn2": {"Vzz_1e21_V_per_m2": -2.11, "asymmetry": 0.43, "isotope": "55Mn", "quadrupole_coupling_size_MHz": 16.9, "highest_NQR_line_MHz": 4.89}, "S1": {"Vzz_1e21_V_per_m2": -5.93, "asymmetry": 0.09, "isotope": "33S", "quadrupole_coupling_size_MHz": 9.96, "highest_NQR_line_MHz": 4.99}, "S2": {"Vzz_1e21_V_per_m2": 6.45, "asymmetry": 0.13, "isotope": "33S", "quadrupole_coupling_size_MHz": 10.8, "highest_NQR_line_MHz": 5.43}, "Br": {"Vzz_1e21_V_per_m2": -11.4, "asymmetry": 0.18, "isotope": "79Br", "quadrupole_coupling_size_MHz": 85.2, "highest_NQR_line_MHz": 42.8}}}, "ground_state": {"method": "r²SCAN", "program": "dft", "energy_above_hull_meV_per_atom": 0, "magnetic_order": "antiferromagnetic"}, "notes_on_the_results": {"notes": ["By Löwdin's projections, Bi's p orbital along the axis of Vzz holds 0.78 electrons, and the two across it 0.70 each on average. These counts move charge from anions to cations, so they compare only between sites with like neighbours, and to about 0.03 electron. In our tests an imbalance of under 0.2 electron followed the gradient poorly."]}, "run_times": {"this_property": ["r²SCAN single point with electric field gradients (20 atoms, 80 k-points, spin-polarised, 800 eV cutoff): 81 s on 16 vCPUs (AMD EPYC).", "r²SCAN single point (20 atoms, 80 k-points, spin-polarised): 48 s on 16 vCPUs (AMD EPYC).", "Together these used 34 vCPU-minutes."]}}